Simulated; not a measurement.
{"formula": "NaPu(SO4)2", "space_group": "I-4", "property": "effective masses", "method": {"name": "r²SCAN without spin–orbit coupling or phonons, as the bare bands' conductivity masses, averaged over each edge's carriers at 300 K", "program": "The DFT code and BoltzTraP2 26.3.1"}, "notes": ["A carrier's mass is the harmonic mean over directions.", "The distance to the next band is the least at one k-point, among the states within 0.1 eV of the edge.", "The masses are averaged over magnetic domains.", "A density-of-states mass is that of one band with both spins which would hold as many carriers.", "The moments are held in their order, which a real crystal may have lost at 300 K. Another order, even of nearly the same energy, can halve or double a heavy mass.", "Values are capped at 50 mₑ. A heavier mass is only rough, and the interpolation's noise can make it far too light.", "In reality an actinide's 5f bands are much changed by spin–orbit coupling and by correlation, which are left out, so the figures for any edge that is made of them are only a rough guide.", "Coordinates of k are in the reciprocal axes of the conventional cell.", "The remaining notes are on the crystal's structure and ground state.", "A partly filled 5f shell has several states in r²SCAN, and a calculation can end in one that is up to 0.1 eV per atom above the lowest, with another gap and another ranking of the magnetic orders.", "r²SCAN puts the filled 5f levels of plutonium too high and the empty ones too low, so the real gap may be much wider than r²SCAN's, as it was by 1.5 to 2 eV in our tests of three dioxides.", "With spin–orbit coupling a gap in r²SCAN is usually too narrow, so it needn't be nearer the real one than the gap without.", "r²SCAN can choose the wrong magnetic order, or give one to a crystal that really has none."], "caution": "Some of these results are doubtful; see the notes after them.", "structure": {"cell": {"a": 4.929, "c": 11.542}, "sites": [["Na", "2a", 0, 0, 0], ["Pu", "2c", 0, 0.5, 0.25], ["S", "2b", 0, 0, 0.5], ["S", "2d", 0, 0.5, 0.75], ["O", "8g", 0.1019, 0.2694, 0.8201], ["O", "8g", 0.0995, 0.7731, 0.4272]], "relaxed_in": "r²SCAN", "starting_structure": "a calculated one from the Open Quantum Materials Database"}, "values": {"electron_mass_mₑ": 38, "electron_masses_by_direction_mₑ": {"in the ab plane": 48, "along c": 27}, "electron_density_of_states_mass_mₑ": 14, "effective_density_of_conduction_states_at_300_K_per_cm3": 1.3e+21, "conduction_bottom_at": "Γ", "distance_to_the_next_conduction_band_of_its_spin_eV": 0.02, "distance_to_the_conduction_bottom_of_the_other_spin_eV": 1.63, "hole_mass_mₑ": 43, "hole_masses_by_direction_mₑ": {"in the ab plane": "over 50", "along c": 28}, "hole_density_of_states_mass_mₑ": 13, "effective_density_of_valence_states_at_300_K_per_cm3": 1.2e+21, "valence_top_at": "zone-boundary point k = (0.5, 0.5, 0)", "distance_to_the_next_valence_band_of_its_spin_eV": 0.18, "distance_to_the_valence_top_of_the_other_spin_eV": 2.37}, "ground_state": {"method": "r²SCAN", "program": "dft", "energy_above_hull_meV_per_atom": 0, "magnetic_order": "ferromagnetic", "kind_of_order_is_decided_in_this_method": false}, "notes_on_the_results": {"notes": ["Holes, whose edge lies at the zone-boundary point k = (0.5, 0.5, 0): 58 mₑ in the ab plane and 27.9 along c, with a harmonic mean of 42.9. Their density-of-states mass, that of one band with both spins which would hold as many carriers as all their valleys do, is 12.8 mₑ. At the edge's own wavevector, the next band of its spin lies 0.31 eV lower. Among the states within 0.1 eV of the edge, that vertical distance falls to about 0.18 eV. The other spin's edge lies about 2.37 eV lower.", "The gap of these bands, 0.83 eV, is well under HSE06's, 3.55, so their edges may be other states than the real ones, or have other shapes.", "The remaining notes are on the crystal's structure and ground state.", "The ground state's moments on plutonium are the spins alone, without the orbital moments that spin–orbit coupling brings. The real moments on plutonium, and their order, may be quite different, or they may vanish.", "The magnetic order is undecided, since the lowest states are too close to rank with confidence.", "The gap depends on the order: in r²SCAN and on the same k-points, another state, with opposed spins and no net moment, has a gap that is 0.06 eV wider.", "A distortion to a lower symmetry strains the crystal by up to 2.3% and shifts atoms by up to 0.10 Å, which is averaged out in the structure that is given."], "on_the_method": {"known_error": "We have no test on magnets or on bands as narrow as its electrons' and holes', whose masses depend strongly on the functional, and whose real carriers often hop as small polarons."}}, "run_times": {"this_property": ["r²SCAN single point with band energies, 4 runs (12 atoms, 288 k-points, spin-polarised): from 56 s (bands at 110 k-points) to 97 s (bands at 320 k-points) on 16 vCPUs (Intel Xeon), summing to 5.7 min.", "BoltzTraP2, band interpolation and Boltzmann transport (12 atoms, 4 bands, 115 irreducible k-points): 4 s on 4 vCPUs (AMD EPYC).", "Together these used 91 vCPU-minutes."]}}